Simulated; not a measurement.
{"material": "a (111) superlattice of rock-salt MgO and BeO, with 1 and 1 planes of cations in turn, stress-free", "wanted": "its energy against competing phases", "series": ["a (hkl) superlattice of rock-salt MgO and BeO, with 1 and 1 planes of cations in turn, stress-free: the layers' plane changes", "a (111) superlattice of rock-salt MgO and another oxide, with 1 and 1 planes of cations in turn, stress-free: that oxide changes", "a (111) superlattice of rock-salt MgO and BeO, stress-free: the number of planes of each changes"], "method": "Plane-wave PAW DFT in VASP 6.6.1 (a patched build, r10), at 0 K and without spin, in a neutral periodic cell, Mg₄Be₄O₈. It has a cutoff of 600 eV, mostly the GW potentials, a correction for Pulay stress, and 32 k-points, moved a quarter of a step off Γ. The learned potential PET-MAD searched for distortions from 35 shaken starts, and PBEsol relaxed its lowest minimum. Each functional relaxed the atoms and the lattice itself, and went on downhill wherever a vibration at Γ was unstable, alone or with a strain, whose stiffness was taken from the learned potential. So only distortions with this cell's period were tried. PBEsol then relaxed the cell again from the forms into which a field of 1 MV/cm, in any functional, had switched it while storing under a quarter of its work, and from the lowest minimum of at least eight more searches, each four times as long as the first and from another seed. The forms that the field gave in r²SCAN+rVV10 were also relaxed in their own functional. The other functionals relaxed PBEsol's lowest too, and each kept its own lowest. Lower forms may remain. Each other phase has its own search and relaxations, in a cell and on a k-mesh of its own. The wurtzite cell had no test of its vibrations in DFT. HSE06's energies are for the r²SCAN+rVV10 structures, as PBEsol's on a fine k-mesh plus the hybrid's change from it on a coarse one.", "definitions": "A formula unit is that of the undoped host, MgO, with its share of any added or missing atoms. Energies have no zero-point or thermal part, and no surfaces. A cell's framework is the bonds of the cations on Mg's sites, up to 1.3 times each one's mean length. The cell counts as its phase while it keeps most of the ideal framework's bonds, gains few others, and keeps roughly its shape, so it may be tilted, distorted, or rebuilt around a dopant. Coordinations are Hoppe's effective ones. Wurtzite includes its flattened form, in which each atom has five bonds. Other compounds of these elements, which weren't tried, may lie lower.", "known_errors": ["Against measurements, where the first method is judged by marks that were set beforehand.", "Whether (Be,Mg)O films grow as rock salt or as wurtzite, in r²SCAN+rVV10, PBEsol, the LDA and HSE06: it's right in 2, 2, 2 and 2 of 2 (mark 100%). That passes.", "No superlattice has a check against measurements.", "No energy of splitting has a check against measurements.", "In four cases, finer k-meshes moved these energies by up to 1.5 meV per formula unit (6% of that difference), and HSE06's by up to 4 meV (1% of that one).", "The learned potential slightly favours polar forms. Of the first 135 cells that were searched again from another seed, two ended lower, by 1 and 4 meV per formula unit. "], "doubts": ["Some of these results are doubtful; see the notes after them."], "a_formula_unit_could_split_into": {"rock-salt MgO": 0.5, "wurtzite BeO": 0.5}, "each_phase_in_r²SCAN+rVV10": {"rock-salt": {"no_value": {"r²SCAN+rVV10": "It's a saddle, from which it falls into another structure.", "PBEsol": "It's a saddle, from which it falls into another structure.", "LDA": "It's a saddle, from which it falls into another structure."}, "space_group": "R3", "a_b_c_A": [3.984, 3.984, 3.984], "volume_per_formula_unit_A3": 15.8, "mean_bond_A_and_coordination": {"Mg": [2.038, 5.9], "Be": [1.703, 3.2]}, "framework's_bonds": {"ideal": 48, "lost": 6, "new": 0}, "largest_shift_from_an_ideal_site_A": 0.44, "HSE06_gap_eV": 7.12}, "rock-salt MgO": {"space_group": "Fm-3m", "a_b_c_A": [4.187, 4.187, 4.187], "volume_per_formula_unit_A3": 18.35, "mean_bond_A_and_coordination": {"Mg": [2.093, 6.0]}, "framework's_bonds": {"ideal": 48, "lost": 0, "new": 0}, "largest_shift_from_an_ideal_site_A": 0.0, "HSE06_gap_eV": 6.66}, "wurtzite BeO": {"space_group": "P6_3mc", "a_b_c_A": [2.691, 2.691, 4.37], "volume_per_formula_unit_A3": 13.7, "mean_bond_A_and_coordination": {"Be": [1.645, 4.0]}, "framework's_bonds": {"ideal": 16, "lost": 0, "new": 0}, "largest_shift_from_an_ideal_site_A": 0.03, "HSE06_gap_eV": 9.6}}, "notes_on_the_results": {"doubts": ["From one start PBEsol relaxed the rock-salt cell into another structure, 282 meV per formula unit lower.", "From some starts the learned potential relaxed the rock-salt cell into another structure, which it put about 340 meV per formula unit lower, so that cell is probably only metastable."]}, "run_times": ["a search with the learned potential PET-MAD, 3 runs (8 to 16 atoms): 26 to 69 s each on 16 vCPUs (AMD EPYC, Intel Xeon).", "PBEsol relaxation in VASP, 14 runs (8 to 16 atoms): 9 to 812 s each on 16 vCPUs (AMD EPYC, Intel Xeon).", "PBEsol forces on displaced atoms in VASP, 4 runs (16 atoms): 86 to 230 s each on 16 vCPUs (AMD EPYC, Intel Xeon).", "r²SCAN+rVV10 relaxation in VASP, 9 runs (8 to 16 atoms): 57 to 1,300 s each on 16 vCPUs (AMD EPYC, Intel Xeon).", "PBEsol permittivity and Born charges by perturbation theory in VASP, 4 runs (16 atoms): 111 to 176 s each on 16 vCPUs (AMD EPYC, Intel Xeon).", "r²SCAN+rVV10 forces on displaced atoms in VASP, 10 runs (16 atoms): 158 to 383 s each on 16 vCPUs (AMD EPYC).", "r²SCAN+rVV10 relaxation under constant forces in VASP, 4 runs (16 atoms): 355 to 1,279 s each on 16 vCPUs (AMD EPYC).", "PBEsol relaxation under constant forces in VASP (16 atoms): 97 s on 16 vCPUs (Intel Xeon).", "LDA relaxation in VASP, 4 runs (8 to 16 atoms): 5 to 717 s each on 16 vCPUs (AMD EPYC, Intel Xeon).", "LDA forces on displaced atoms in VASP, 2 runs (16 atoms): 42 to 122 s each on 16 vCPUs (AMD EPYC, Intel Xeon).", "LDA permittivity and Born charges by perturbation theory in VASP (16 atoms): 115 s on 16 vCPUs (AMD EPYC).", "LDA relaxation under constant forces in VASP (16 atoms): 54 s on 16 vCPUs (Intel Xeon).", "a search with the learned potential PET-MAD, 16 runs (16 atoms): 84 to 138 s each on 32 vCPUs (AMD EPYC, Intel Xeon).", "r²SCAN+rVV10 levels on a fine mesh in VASP (16 atoms): 82 s on 16 vCPUs (AMD EPYC).", "PBEsol levels on a fine mesh in VASP, 4 runs (8 to 16 atoms): 25 to 45 s each on 16 vCPUs (AMD EPYC, Intel Xeon).", "LDA levels on a fine mesh in VASP (16 atoms): 37 s on 16 vCPUs (AMD EPYC).", "HSE06 single point in VASP, 3 runs (8 to 16 atoms): 30 to 140 s each on 32 vCPUs (AMD EPYC).", "dielectric-dependent hybrid single point in VASP (16 atoms): 108 s on 32 vCPUs (AMD EPYC).", "a relaxation with the learned potential PET-MAD (16 atoms): 27 s on 8 vCPUs (Intel Xeon)."]}